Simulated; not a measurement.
{"step": "Co(C2H4)Cl* → CoCl* + C2H4*", "face": "Co(0001)", "about": "Part of a network of reactions for the thermal atomic layer deposition of Co on itself. The slab was cut from the crystal at rev-vdW-DF2's lattice (a = 2.478, c = 4.003 Å), and is 6.0 Å thick, with its lowest 50% of atoms held. It's a magnet in rev-vdW-DF2, with up to 1.7 μB on an atom, and the learned potentials that proposed its structures take no spin. In rev-vdW-DF2's tests of this slab with Cl, CO and an adatom, a finer k-mesh than the energies' moved an energy of adsorption by up to 0.02 eV (1.2%), a wider cell (where the site was the same) by 0.01 eV (0.7%), and more held layers by 0.02 eV (0.9%), where the percentages are of those energies' mean size. r²SCAN+rVV10 makes the clean slab a stronger magnet than rev-vdW-DF2 does (1.80 μB an atom against 1.67), and can stand apart on it: counted from CH₄ and H₂, it puts a C atom 0.67 eV higher, against at most 0.13 on the pure metals without spin.", "method": "Plane-wave PAW DFT in our DFT code. rev-vdW-DF2 made the structures and vibrations, from starts that learned potentials proposed, and r²SCAN+rVV10, optB88-vdW and RPBE are single points on those structures. optB88-vdW is close kin to rev-vdW-DF2, so their agreement shows little, and RPBE has no dispersion, so it binds large fragments too weakly. A star marks what is adsorbed. Each fragment is alone in its cell on a clean face, where a film that grows is crowded and rough. Energies are electronic, with no zero-point energy unless they say so. The slab is Co64, with its lowest 32 atoms held, in a cell of 0.85 nm² by 22.5 Å, with a dipole correction. Its k-mesh is 2×2 shifted for structures and 3×3 shifted for energies, which are extrapolated from a Gaussian smearing of 0.2 eV. Each energy had a search for lower electronic states. rev-vdW-DF2's also tested for a magnet, and the other methods have spin only where it found one. Wavenumbers are with the slab held still, so by the reduced mass the stretch of a bond to one of its atoms is too low, by up to about half where that atom is much the lighter. Reactants and products are each at their lowest found, and apart, from runs that aren't among those timed here. Atoms count as bonded within 1.22 times the sum of their covalent radii plus 0.1 Å, and hollows of different stacking aren't told apart.", "search": "The learned potential PET-MAD began 32 scans, and refined the lowest, which it also tried at 24 other places. Another learned potential climbed from 32 copies of the lowest tops. DFT tried 4 of the lowest paths, and a lower one may exist. Moves between sites and conformers are taken to be faster than the step. One calculator jumped between all these structures, which is the likely cause of any warning on its trajectory's energy.", "known_errors": ["Against 15 barriers of small molecules on Ru, Rh, Ir and NiAl, derived from measurements (three are those of functionals that match molecular beams, one of them RPBE), the mean absolute error was 0.41 eV (46% of the mean size) in rev-vdW-DF2, 0.50 (55%) in r²SCAN+rVV10, 0.35 (39%) in optB88-vdW and 0.16 (18%) in RPBE. On average rev-vdW-DF2 put the 7 from the gas 0.56 eV (77%) too low, the 5 splittings on the surface 0.29 eV (31%) too low and the 3 recombinations 0.28 eV (22%) too high. In rev-vdW-DF2, 29 differences between them of over 0.2 eV (0.87 on average) were 58% off, and 86% had the right sign. So rev-vdW-DF2 missed our pass mark (0.2 eV and 25%, with differences under 50% off and 85% right in sign). RPBE met it. Trends between faces are barely tested. No measured case had a halogen, a precursor or a large ligand, or was on Mo or a silicide.", "In all 26 whole reactions that were checked against tabulated enthalpies (of metal halides, carbonyls and RuO₄), all four methods put the way from the gaseous precursor to the film too far uphill, by a mean 1.6 to 1.9 eV a molecule (47% to 57% of the mean size). Their spread doesn't show this error, and how it's shared among the steps is unknown.", "A random 162 steps were searched again on PET-MAD alone, about three times as hard and from another seed. In rev-vdW-DF2 its top was over 0.1 eV lower (about 14% of a typical barrier) in 24, and that much higher in 11. Only 10 of the lower ones were converged saddles that lead to the products, and those were at most 0.5 eV lower.", "As a test of the program alone, VASP made r²SCAN+rVV10 single points on the same structures for 1099 steps of smaller fragments without spin. Its barriers differed from our DFT code's by a mean 0.004 eV (0.6% of their mean size), and by at most 0.03."], "outcome": "The top is a saddle that was converged on DFT's forces, with a negative curvature along its mode. DFT relaxations from its two sides gave the structures before and after it. Those could stop at 0.05 eV/Å, so either may be a shelf and no true minimum.", "top_above_the_reactants_eV": {"rev-vdW-DF2": 0.35, "r²SCAN+rVV10": 0.17, "optB88-vdW": 0.3, "RPBE": 0.07, "range": "0.28 eV, 126% of their mean size (0.18 eV without RPBE)"}, "reaction_energy_eV": {"rev-vdW-DF2": 0.28, "r²SCAN+rVV10": 0.11, "optB88-vdW": 0.24, "RPBE": -0.08, "range": "0.36 eV, 203% of their mean size (0.17 eV without RPBE)", "signs": "differ, but only by RPBE's"}, "rates": {"about": "By transition-state theory, at kT/h over the highest in free energy of the top and the two sides, with no tunnelling, diffusion or count of equivalent paths. Where two fragments meet, a constant is per site, and is to be multiplied by both coverages. The adsorbate's atoms vibrate harmonically on a rigid slab, with imaginary modes and those under 50 cm⁻¹ raised to that, which understates the entropy of what is loosely bound.", "°C": [200, 300, 400], "forward": {"rev-vdW-DF2_zero_point_change_to_the_top_eV": 0.01, "rev-vdW-DF2_prefactor_over_the_top_at_300_°C_per_s": "6.7e+12", "log10_rate_constant_per_s": {"rev-vdW-DF2": [8.9, 9.6, 10.1], "r²SCAN+rVV10": [10.9, 11.2, 11.5], "optB88-vdW": [9.5, 10.1, 10.5], "RPBE": [12.0, 12.1, 12.2], "range": [3.1, 2.5, 2.1], "range_without_RPBE": [2.0, 1.6, 1.4]}}, "backward": {"rev-vdW-DF2_zero_point_change_to_the_top_eV": -0.01, "rev-vdW-DF2_prefactor_over_the_top_at_300_°C_per_s": "1.5e+12", "log10_rate_constant_per_s": {"rev-vdW-DF2": [11.5, 11.6, 11.7], "r²SCAN+rVV10": [11.6, 11.7, 11.8], "optB88-vdW": [11.6, 11.7, 11.7], "RPBE": [10.6, 10.9, 11.1], "range": [1.0, 0.8, 0.7], "range_without_RPBE": [0.1, 0.1, 0.1]}}}, "in_rev-vdW-DF2": {"apart": {"Co(C2H4)Cl*": "Co to 3 Co; C to 1 Co; C to 3 Co; Cl to 1 Co", "CoCl*": "Co to 3 Co", "C2H4*": "C to 1 Co; C to 3 Co"}, "along_the_path": {"before": {"eV_against_the_top_on_the_structures_mesh": -0.35, "parting_Co1–C5_Å": 2.05, "bonded": "Co to 3 Co; C to 3 Co; C to 1 Co; Cl to 1 Co"}, "top": {"eV_against_the_top_on_the_structures_mesh": 0.0, "parting_Co1–C5_Å": 2.64, "bonded": "Co to 4 Co; C to 3 Co; C to 1 Co"}, "after": {"eV_against_the_top_on_the_structures_mesh": -0.04, "parting_Co1–C5_Å": 3.17, "bonded": "Co to 3 Co; C to 3 Co; C to 1 Co"}}, "at_the_top": {"bonds_to_the_slab_Å": {"Co1–Co(s)": [2.22, 2.23, 2.47, 2.74], "C2–Co(s)": [2.1, 2.17, 2.18], "C5–Co(s)": [2.03]}, "own_bonds_Å": {"C2–H3": 1.13, "C2–H4": 1.13, "C2–C5": 1.46, "C5–H6": 1.09, "C5–H7": 1.09, "Co1–Cl8": 2.11}, "bader_charge_e": -0.47, "bader_charges_e": {"Co1": 0.4, "C2": -0.32, "H3": 0.03, "H4": 0.03, "C5": -0.17, "H6": 0.05, "H7": 0.05, "Cl8": -0.54}, "work_function_eV": {"clean": 5.21, "with_it": 5.39}, "d_band_centre_of_the_bonded_atoms_when_clean_eV": -1.39, "moment_of_the_cell_μB": {"clean": 106.89, "with_it": 108.01}, "largest_move_of_a_slab_atom_Å": 0.31, "wavenumbers_cm-1": "41i 34 42 117 154 168 182 257 328 401 407 638 752 895 925 1049 1090 1177 1267 1406 2595 2654 2995 3076", "structure_Å": "Co1 0.00 0.00 1.71; C2 -3.38 1.93 1.70; H3 -3.45 3.03 1.94; H4 -4.37 1.43 1.94; C5 -2.23 1.27 2.31; H6 -1.51 1.92 2.81; H7 -2.43 0.32 2.82; Cl8 0.93 -0.45 3.55; Co(s) 1.59 -0.93 0.07; Co(s) 0.41 1.29 -0.05; Co(s) -0.92 -1.02 -0.05; Co(s) -2.04 1.16 0.29; Co(s) -4.57 1.18 0.04; Co(s) -3.32 3.35 0.04"}}, "run_times": ["a search for a fragment's poses with the learned potential PET-MAD (72 atoms): 559 s on 16 vCPUs (AMD EPYC).", "a search for a step's saddles with the learned potential PET-MAD (72 atoms): 938 s on 16 vCPUs (AMD EPYC).", "rev-vdW-DF2 search for a saddle and its ends in our DFT code, with the learned potential PET-MAD choosing the steps, 2 runs (72 atoms): 753 to 2,320 s each on 16 vCPUs (AMD EPYC, Intel Xeon).", "rev-vdW-DF2 relaxation of a slab in our DFT code (64 atoms): 82 s on 16 vCPUs (Intel Xeon).", "rev-vdW-DF2 single point on a slab in our DFT code, with a search for lower electronic states, 3 runs (64 to 72 atoms): 138 to 294 s each on 16 vCPUs (AMD EPYC, Intel Xeon).", "r²SCAN+rVV10 single point on a slab in our DFT code, with a search for lower electronic states, 2 runs (64 to 72 atoms): 241 to 384 s each on 16 vCPUs (AMD EPYC).", "optB88-vdW single point on a slab in our DFT code, with a search for lower electronic states, 2 runs (64 to 72 atoms): 197 to 277 s each on 16 vCPUs (AMD EPYC, Intel Xeon).", "RPBE single point on a slab in our DFT code, with a search for lower electronic states, 2 runs (64 to 72 atoms): 124 to 414 s each on 16 vCPUs (AMD EPYC, Intel Xeon).", "searches for saddles and their ends with a learned potential, and not DFT (72 atoms): 13 s on one shared H100.", "rev-vdW-DF2 force constants of an adsorbate by finite differences in our DFT code, 2 runs (72 atoms): 745 to 824 s each on 16 vCPUs (AMD EPYC, Intel Xeon)."]}